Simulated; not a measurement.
{"formula": "BaIrO3", "space_group": "C2/m", "property": "vacancy", "of": {"defect": "Ir vacancy", "site": ["Ir", "4i", 0.422, 0, 0.3257], "charge": 0}, "method": {"name": "r²SCAN supercell, relaxed in a fixed cell", "program": "dft", "known_error": "In 25 pure metals the vacancy's energy was 0.3 eV from the measured one on average and up to 1.1 eV off; no alloy or metallic compound was checked, and of magnetic compounds only two oxides, whose O vacancies were 0.3 and 0.9 eV too high."}, "notes": ["It is in an antiferromagnetic supercell of 90 atoms that repeats every 10.0 Å.", "In the compound the chemical potential of Ir is at most its element's, and wherever it is lower, the vacancy costs less by as much.", "An element's sites are numbered in the order in which the structure lists them.", "The values leave out spin–orbit coupling.", "The remaining notes are on the crystal's structure and ground state.", "A real form can lie above another if it is made at high pressure or temperature. DFT can also misrank two forms, as r²SCAN puts rutile above anatase, and hcp Co above bcc.", "Without a U, r²SCAN can turn an insulating oxide or halide with moments into a metal.", "r²SCAN can give a metal moments that are too large, or that the real one lacks, and can choose the wrong order."], "caution": "The crystal's structure or ground state is in some doubt; see the notes after the results.", "values": {"formation_energy_with_its_atom_put_in_its_element_eV": 0.41, "the_same_with_no_atom_moved_eV": 3.86, "element_as": "fcc Ir (space group Fm-3m)", "change_of_net_moment_muB": 2.5}, "structure": {"cell": {"a": 10.096, "b": 5.751, "c": 14.898, "beta": 103.36}, "sites": [["Ba", "4i", 0.1342, 0, 0.4265], ["Ba", "4i", 0.2709, 0, 0.7482], ["Ba", "4i", 0.3523, 0, 0.0763], ["Ir", "2a", 0, 0, 0], ["Ir", "2d", 0, 0.5, 0.5], ["Ir", "4i", 0.036, 0, 0.1742], ["Ir", "4i", 0.422, 0, 0.3257], ["O", "4i", 0.1428, 0, 0.9242], ["O", "4i", 0.2139, 0, 0.2705], ["O", "4i", 0.3856, 0, 0.5962], ["O", "8j", 0.0476, 0.2512, 0.762], ["O", "8j", 0.1024, 0.2313, 0.0938], ["O", "8j", 0.1141, 0.2602, 0.5837]], "relaxed_in": "r²SCAN", "starting_structure": "a measured one from the Crystallography Open Database"}, "ground_state": {"method": "r²SCAN", "program": "dft", "energy_above_hull_meV_per_atom": 11, "magnetic_order": "antiferromagnetic", "kind_of_order_is_decided_in_this_method": false}, "notes_on_the_results": {"notes": ["Of the sites that DFT relaxed, the cheapest is Ir4.", "Relaxing moves the nearest atoms: 6 O by 0.17 Å outwards on average. The distances that shorten by 0.4 Å or more, to under 3.6 Å, are 2 Ba–O from 3.31 to 2.88 Å.", "A learned potential (PET-OMat) gave DFT its first guesses, and found no other low minimum by pushing the atoms around this vacancy. From the undistorted crystal, DFT reached the same energy. Also relaxed: Ir3, 0.07 eV higher (its largest move is Ba's 0.52 Å and its shortest new contact is Ba–O at 2.89 Å); Ir2, 0.12 eV higher (its largest move is O's 0.14 Å); Ir1, 0.13 eV higher (its largest move is O's 0.18 Å).", "The remaining notes are on the crystal's structure and ground state.", "The crystal lies 11 meV per atom above another structure of this formula, one from our own calculations in space group Pnma.", "The magnetic order is undecided, since the lowest states are too close to rank with confidence."]}, "run_times": {"this_property": ["The learned potential PET-OMat, relaxations of a supercell with a vacancy (89 atoms, 4 defect positions): 7.1 min on 16 vCPUs (AMD EPYC).", "r²SCAN relaxation in a fixed cell, 8 runs (12 k-points, spin-polarised): from 2.3 min (89 atoms, 6 steps) to 5.0 min (89 atoms, 9 steps) on 16 vCPUs (AMD EPYC), summing to 28 min.", "r²SCAN single point (30 atoms, 405 k-points, spin-polarised): 9 s on one H100 GPU.", "r²SCAN single point (30 atoms, 36 k-points, spin-polarised): 55 s on 4 vCPUs (Intel Xeon 6975P-C).", "r²SCAN single point, 6 runs (89 atoms, 12 k-points, spin-polarised): 83 s to 2.1 min each on 16 vCPUs (AMD EPYC), summing to 9.8 min.", "r²SCAN single point, 4 runs (89 atoms, 135 k-points, spin-polarised): 5.3 to 7.3 min each on 32 vCPUs (AMD EPYC), summing to 26 min.", "Together these used 26 vCPU-hours and 9 s of an H100.", "Its runs, timed or not, include those on the perfect crystal, but not any shared ones behind its element's energy."]}}